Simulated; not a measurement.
{"formula": "Hf3Rh2Pd", "space_group": "Cmmm", "property": "electric field gradients and quadrupole couplings", "method": {"name": "r²SCAN", "program": "our DFT code", "known_error": "In our tests on 74 crystals, 83 quadrupole couplings of various elements lay typically 10% from the measured ones, and within 25% four times in five, though small ones can be far off."}, "notes": ["The gradients are for atoms at rest. Vzz is the tensor's principal value of largest size. A coupling is the size of eQVzz/h, for the isotope's tabulated quadrupole moment Q (Stone, IAEA, INDC(NDS)-0833, 2021). A site's number counts its element's sites in the structure's order.", "Spin–orbit coupling is left out, which can move the gradients at and beside Hf. In our tests it moved some heavy elements' by next to nothing, and Bi's in Bi₂Se₃ by over half.", "The gradient at Pd is what is left of large parts that cancel. In our repeats of gradients over 0.3 × 10²¹ V/m² that passed our other checks, our DFT code's and VASP's sizes differed by over a quarter at 3 of 36 sites of Pd and 12 of 55 of Pt."], "caution": "Some of these results are doubtful; see the notes after them.", "values": {"sites": {"Hf1": {"Vzz_1e21_V_per_m2": -4.6, "asymmetry": 0.09, "Vzz_axis": "along b", "isotope": "177Hf", "quadrupole_coupling_size_MHz": 375, "highest_NQR_line_MHz": 80.2}, "Hf2": {"Vzz_1e21_V_per_m2": -3.0, "asymmetry": 0.73, "Vzz_axis": "along a", "isotope": "177Hf", "quadrupole_coupling_size_MHz": 245, "highest_NQR_line_MHz": 49.5}, "Rh": {"Vzz_1e21_V_per_m2": null}, "Pd": {"Vzz_1e21_V_per_m2": -2.08, "asymmetry": 0.34, "isotope": "105Pd", "quadrupole_coupling_size_MHz": 33.3, "highest_NQR_line_MHz": 9.77}}}, "structure": {"cell": {"a": 4.697, "b": 14.072, "c": 3.181}, "sites": [["Hf", "2a", 0, 0, 0], ["Hf", "4i", 0, 0.3314, 0], ["Rh", "4j", 0, 0.1683, 0.5], ["Pd", "2c", 0.5, 0, 0.5]], "relaxed_in": "r²SCAN", "starting_structure": "a calculated one from the Alexandria database"}, "ground_state": {"method": "r²SCAN", "program": "our DFT code", "energy_above_hull_meV_per_atom": 76, "magnetic_order": "none"}, "notes_on_the_results": {"notes": ["In 10²¹ V/m², Vzz comes out as −0.21 (asymmetry 0.10) at Rh. That isn't given as a value, since it changes much with the k-points.", "At Pd, a coarser mesh of k-points may change the gradient by up to a quarter, or by 0.04 × 10²¹ V/m² where it is small."]}, "run_times": {"this_property": ["Our DFT code, r²SCAN single point with electric field gradients (6 atoms, 3,900 k-points): 25 s on 16 vCPUs (AMD EPYC).", "Our DFT code, r²SCAN single point with electric field gradients (6 atoms, 1,800 k-points): 82 s on 4 vCPUs (Intel Xeon).", "Together these used 12 vCPU-minutes."]}}